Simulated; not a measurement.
{"formula": "NbRhIr4", "space_group": "Cmmm", "property": "relaxed structure and formation energy", "method": {"name": "r²SCAN", "program": "dft", "known_error": "On alloys and other crystals with few anions or none in our tests, it missed measured formation enthalpies by 0.05 eV per atom and volumes by 1.5% on average. Its competing phases and elements may have used any of our builds. Put on one zero, their energies agreed within 0.13 meV per atom in nine of ten, but about one magnetic run in fifty ended in another state."}, "notes": ["A learned potential took the relaxation's first steps, and DFT finished it. No distortion of lower symmetry was looked for, except any that an order of spins or orbitals brings, so the crystal may be unstable against one.", "The values with spin–orbit coupling rest on a further run, with no atom moved. All the others leave it out.", "The hull is built from a list of measured and predicted phases of these elements, in the same method. Most of those were relaxed by a learned potential and then loosely by DFT, which in a few left the potential's cell as it was.", "In our tests the cohesive energies of 22 transition metals missed by 0.4 eV per atom on average, and a compound carries its elements' errors in proportion.", "The states at the Fermi level are averaged over about 0.1 eV.", "A label such as Ir1 counts that element's sites, in the structure's order.", "The formation energy is relative to bcc Nb, fcc Rh and fcc Ir.", "Our list of phases has no other structure of this formula, so none was compared."], "values": {"formation_energy_eV_per_atom": -0.403, "energy_above_hull_meV_per_atom": 64, "cohesive_energy_eV_per_atom": 7.13, "band_gap_eV": 0.0, "states_at_fermi_level_per_eV_per_atom": 0.62, "unenhanced_sommerfeld_coefficient_mJ_per_K2_per_mol_of_atoms": 1.46, "density_g_per_cm3": 18.31, "volume_Å3_per_atom": 14.58, "magnetic_order": "none", "formation_energy_with_spin_orbit_eV_per_atom": -0.405, "band_gap_with_spin_orbit_eV": 0.0, "states_at_fermi_level_with_spin_orbit_per_eV_per_atom": 0.6, "dimensions_of_bonding": 3, "is_polar": false, "nearest_neighbours_Å": {"Ir–Ir": 2.69, "Nb–Ir": 2.71, "Rh–Ir": 2.71}, "neighbours": {"Nb": "8 Ir (4 at 2.71 and 4 at 2.77 Å) and 4 Rh at 2.74 Å [cuboctahedron]", "Rh": "8 Ir (4 at 2.71 and 4 at 2.77 Å) and 4 Nb at 2.74 Å [cuboctahedron]", "Ir1": "2 Nb at 2.71 Å, 2 Rh at 2.71 Å and 8 Ir (4 at 2.74, 2 at 2.75 and 2 at 2.81 Å) [cuboctahedron]", "Ir2": "8 Ir (2 at 2.69, 4 at 2.74 and 2 at 2.75 Å), 2 Rh at 2.77 Å and 2 Nb at 2.77 Å [cuboctahedron]"}, "shortest_distances_of_other_pairs_Å": {"Nb–Nb": 3.87, "Rh–Rh": 3.87}, "lowest_mixture_of_other_formulas": [{"formula": "NbIr3", "space_group": "P6_3/mmc", "share_of_atoms": 0.667, "formation_energy_eV_per_atom": -0.687, "structure_is_by_analogy": true}, {"formula": "Rh4Ir5", "space_group": "I4/mmm", "share_of_atoms": 0.25, "formation_energy_eV_per_atom": -0.028, "structure_is_from": "OQMD"}, {"formula": "Rh2Ir", "space_group": "Immm", "share_of_atoms": 0.083, "formation_energy_eV_per_atom": -0.025, "structure_is_from": "Alexandria"}], "energy_above_that_mixture_meV_per_atom": 64}, "structure": {"cell": {"a": 3.87, "b": 11.649, "c": 3.881}, "sites": [["Nb", "2a", 0, 0, 0], ["Rh", "2c", 0.5, 0, 0.5], ["Ir", "4i", 0, 0.3377, 0], ["Ir", "4j", 0, 0.17, 0.5]], "relaxed_in": "r²SCAN", "before_relaxation": {"source": "a calculated one from the Alexandria database", "space_group": "Cmmm", "cell": {"a": 3.906, "b": 11.752, "c": 3.906}, "sites": [["Nb", "2a", 0, 0, 0], ["Rh", "2c", 0.5, 0, 0.5], ["Ir", "4i", 0, 0.3374, 0], ["Ir", "4j", 0, 0.1703, 0.5]]}}, "notes_on_the_results": {"notes": ["The NbIr₃ in the mixture lies 9 meV per atom below a measured form, which is in space group Pm-3m (COD 1538111).", "No lower state came from starting with parallel spins."]}, "run_times": {"relaxation_and_ground_state": ["The learned potential PET-MAD, first guess at the structure, which DFT may not use (6 atoms): 12 s on 4 vCPUs (AMD EPYC).", "r²SCAN single point, 5 runs (6 atoms): from 7 s (378 k-points, light settings) to 12 s (972 k-points) on 4 vCPUs (AMD EPYC), summing to 49 s.", "r²SCAN relaxation (6 atoms, 480 k-points, 6 steps): 20 s on 4 vCPUs (Intel Xeon).", "r²SCAN relaxation (6 atoms, 972 k-points, 4 steps): 10 s on 16 vCPUs (AMD EPYC).", "r²SCAN single point with band energies (6 atoms, 480 k-points, bands at 375 k-points): 8 s on 16 vCPUs (AMD EPYC).", "r²SCAN single point with density of states (6 atoms, 288 k-points, 2,304-point k-mesh for the density of states): 16 s on 4 vCPUs (AMD EPYC).", "r²SCAN+SOC single point with density of states (6 atoms, 288 k-points, 2,304-point k-mesh for the density of states): 26 s on 16 vCPUs (AMD EPYC).", "Together these used 18 vCPU-minutes."]}}